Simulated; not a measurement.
{"formula": "HfZrPd", "space_group": "I4mm", "property": "Bader charges", "method": {"name": "r²SCAN, with Bader's analysis of the density", "program": "our DFT code", "known_error": "In our tests on over 100 crystals, our DFT code's and VASP's mean charges of an element differed by 0.01 e in the median, and by about 0.3 e at most, in perchlorates, where our DFT code's match a calculation with all the electrons."}, "notes": ["A Bader charge is not an oxidation state: in a salt it's usually smaller, and in an alloy it also counts how the atoms share the space.", "Our own script averages the atoms' charges, and gives any maximum of the density on a bond between two like atoms of a non-metal or metalloid to those atoms.", "Electrons between the atoms, as in an electride, count as an atom's unless the density has a maximum there.", "The values leave out spin–orbit coupling."], "caution": "Some of these results are doubtful; see the notes after them.", "structure": {"cell": {"a": 3.295, "c": 10.868}, "sites": [["Hf", "2a", 0, 0, 0], ["Zr", "2a", 0, 0, 0.3145], ["Pd", "2a", 0, 0, 0.6502]], "relaxed_in": "r²SCAN", "starting_structure": "a calculated one from the Alexandria database"}, "values": {"mean_charges_e": {"Hf": null, "Zr": null, "Pd": -1.52}, "mean_basin_volumes_Å3": {"Hf": 17.8, "Zr": 17.1, "Pd": 22.9}, "electrons_outside_the_atoms_per_formula_unit": null}, "ground_state": {"method": "r²SCAN", "program": "our DFT code", "energy_above_hull_meV_per_atom": 0, "magnetic_order": "none"}, "notes_on_the_results": {"notes": ["The density has maxima away from the nuclei, whose 0.24 electrons per formula unit belong to no atom.", "Some are so faint that a small change of the density could remove them. Hf has +0.81 e with them and about +0.69 without and Zr has +0.95 e with them and about +0.83 without, so these charges are not settled."]}, "run_times": {"this_property": ["Our DFT code, r²SCAN single point with Bader charges (3 atoms, 3,888 k-points): 34 s on 4 vCPUs (AMD EPYC)."]}}